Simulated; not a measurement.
{"step": "H in the N vacancy → the vacancy + H on a nearby anion, in a cell of charge +2", "site": "a vacancy of N", "place": "4.2 Å into the GaN from interface 1, the Ga face, (0001), of GaN under Al₀.₂₅Ga₀.₇₅N", "stack": "Al₀.₂₅Ga₀.₇₅N on GaN(0001)", "series": ["the reactions of one N vacancy (at N97, a vacancy of N) in a stack of Al₀.₂₅Ga₀.₇₅N on GaN(0001), by the reagent", "the step H in the N vacancy → the vacancy + H on a nearby anion, in a cell of charge +2, at the N vacancy of GaN in a stack of Al₀.₂₅Ga₀.₇₅N on GaN(0001), by its depth at interface 1, the Ga face, (0001), of GaN under Al₀.₂₅Ga₀.₇₅N"], "model": "The clean cell has 320 atoms and is 12.7 × 11.0 Å in the plane. It repeats 13 Å of GaN and 13 Å of Al₀.₂₅Ga₀.₇₅N, with no vacuum. The cell is a coherent (0001) superlattice of 13 Å of GaN and 13 Å of Al₀.₂₅Ga₀.₇₅N, with GaN's r²SCAN lattice constant in the plane (a = 3.184 Å). The Al₀.₂₅Ga₀.₇₅N is stretched by 0.7%. An alloy is ordered, so that each site's four neighbours have their sublattice's mean composition, and its band edges differ somewhat from a random one's. The stack has no carriers to screen its interfaces' polarisation charges, so each layer has a field, and there is no electron gas. It was built from the ideal lattices, and r²SCAN relaxed its atoms and its period.", "method": "Plane-wave PAW DFT in our DFT code, with waves that fade out about a cutoff of 510 eV and end at 561, the one k-point (¼, ¼, ¼) and 0.01 eV of Gaussian smearing. A model of springs sketched routes for this step, with its possible partners and the sides from which they meet. A learned potential followed those, and proposed 4 routes. The meta-GGA r²SCAN took a single point at each one's top, and relaxed the ends of each, with all atoms free in a fixed lattice. It ran a climbing-image nudged elastic band of five inner images on 3 of them, and the one with about the lowest top is given, with a preference for the named bonds and for low ends. The screened hybrid HSE06 then relaxed that route's ends and band again. The values in the double range-separated hybrid HISS are single points on HSE06's structures. A charge's periodic images are removed by this study's own solution of Komsa and Pasquarello's model for layered dielectrics. A band edge is the bulk's in the same functional, lined up by the potential in its layer. Every functional's start, top and end were solved with a search for lower electronic states. This is one step at one site of one model, and another mechanism can be lower. The energies have no vibrations, tunnelling or temperature.", "known_errors": "Against 10 measured activation energies of H₂'s reaction with dangling bonds and of the H's loss, with zero-point terms, HSE06 was 0.35 eV off on average (16% of their size). That missed our marks, but beat predicting no change between like cases. The others' mean misses were: HISS 0.36 eV (17%), r²SCAN 0.39 eV (18%). At the Si and Ge of a channel, its barriers counted from H₂ in the gas were on average 0.33 eV too low (21%), and its energies to free an H atom 0.48 eV too high (18%). Some of the measured barriers count from H₂ dissolved in the oxide, which could move that first error by 0.1 eV (6%) either way. Those are all in Si, SiGe, SiC or SiO₂, and no other material's, passivant's or step's energy was checked. In 162 cases drawn at random, a wider search from another seed found a top over 0.1 eV lower in r²SCAN for 11, by up to 1.05 eV (65% of its barrier). In 124 cases, VASP's r²SCAN barrier on the same structures differed by 0.01 eV on average (0.9%).", "notes": ["In r²SCAN another route's end, with the products placed otherwise, lies 0.58 eV under this one's, so the barrier from there is that much higher."], "conventions": "The reaction energy is the end's less the start's. Each is this route's own local minimum, with the reactants or the products side by side, and their lowest form can lie well under it. Atoms keep their numbers in the clean stack, but for added ones and the site's own H, which follow those, and z runs across the layers. Each near atom is given in one periodic image, so a bond may cross the cell's edge. An IAO charge is an atom's charge in our DFT code's intrinsic atomic orbitals. This thin cell's gap is wider than the bulk's, so it can hold a carrier on atoms that it would leave in a thick layer.", "bonds_in_HSE06": {"formed": ["N77–H321"]}, "barrier_eV": {"HSE06": 2.4, "HISS": 2.67, "r²SCAN": 2.31}, "reverse_barrier_eV": {"HSE06": 0.91, "HISS": 0.99, "r²SCAN": 0.77}, "reaction_energy_eV": {"HSE06": 1.49, "HISS": 1.68, "r²SCAN": 1.53}, "agreement_of_the_functionals": {"spread_of_the_barrier": "0.36 eV, or 15% of HSE06's barrier", "all_give_the_reaction_energy_one_sign": true}, "paths": {"HSE06": {"distance_along_it_angstrom": [0.0, 0.5, 1.01, 1.43, 1.95, 2.45, 3.07], "uncorrected_energy_eV": [0.0, 0.1, 0.53, 1.32, 2.41, 1.58, 1.49], "lengths_angstrom": {"N77–H321": [3.35, 2.94, 2.48, 2.08, 1.47, 1.04, 1.03], "Ga81–H321": [2.55, 2.11, 1.86, 1.78, 1.76, 1.93, 2.2]}}, "r²SCAN": {"distance_along_it_angstrom": [0.0, 0.62, 1.36, 1.97, 2.38, 2.76, 3.13], "uncorrected_energy_eV": [0.0, 0.14, 1.09, 2.32, 1.67, 1.55, 1.53], "lengths_angstrom": {"N77–H321": [3.35, 2.84, 2.16, 1.47, 1.06, 1.03, 1.03], "Ga81–H321": [2.54, 1.99, 1.77, 1.74, 1.87, 2.05, 2.23]}}}, "hydrogen's_vibrations_in_r²SCAN": {"moving_atoms_with_all_others_held": ["H321"], "harmonic_modes_per_cm": {"start": [668, 674, 748], "top": ["1331i", 761, 1484], "end": [703, 919, 3154]}, "zero_point_energy_to_add_eV": {"barrier": {"H": 0.01, "D": 0.007}, "reverse_barrier": {"H": -0.157, "D": -0.111}, "reaction_energy": {"H": 0.166, "D": 0.118}}}, "rates": {"about": "Estimates as (kT/h) exp(−barrier/kT), with any zero-point term above, and with no entropy or tunnelling. They are for atoms that already lie as at that end, so the supply of a reactant isn't in them. A barrier under 0.15 eV has none, nor has a path with no top between its ends, or an end that is held or that lies over a dip. The isotope ratio is from the harmonic partition functions of the modes above. An error of 0.1 eV is a factor of 18 at 125 °C, and of 6 at 400 °C.", "forward at 125 °C": {"log10_per_second": {"HSE06": -17.6, "HISS": -21.0, "r²SCAN": -16.4}, "spread_in_decades": 4.6, "rate_over_that_with_D_for_every_moving_H": 1.1}, "forward at 400 °C": {"log10_per_second": {"HSE06": -4.9, "HISS": -6.9, "r²SCAN": -4.2}, "spread_in_decades": 2.7, "rate_over_that_with_D_for_every_moving_H": 1.3}, "reverse at 125 °C": {"log10_per_second": {"HSE06": 3.4, "HISS": 2.4, "r²SCAN": 5.2}, "spread_in_decades": 2.8, "rate_over_that_with_D_for_every_moving_H": 4.0}, "reverse at 400 °C": {"log10_per_second": {"HSE06": 7.5, "HISS": 6.9, "r²SCAN": 8.6}, "spread_in_decades": 1.7, "rate_over_that_with_D_for_every_moving_H": 2.4}}, "electrons_in_HSE06": {"gap of GaN, eV": 3.21, "start": {"iao_charges": {"H321": -0.17, "Ga125": 0.82, "Ga121": 0.82, "Ga117": 0.83, "Ga81": 0.88, "N77": -0.85}, "localised orbitals over the valence edge of GaN": [{"eV": 3.25, "spin": "both", "filling": 0.0, "largest_shares": {"H321": 0.12, "Ga117": 0.1, "Ga121": 0.07, "N112": 0.04}}]}, "top": {"iao_charges": {"H321": 0.14, "Ga125": 0.62, "Ga121": 0.78, "Ga117": 0.78, "Ga81": 0.79, "N77": -0.82}, "localised orbitals over the valence edge of GaN": [{"eV": -0.34, "spin": "both", "filling": 1.0, "largest_shares": {"H321": 0.14, "N77": 0.12, "Ga125": 0.08, "Ga121": 0.06}}, {"eV": 2.38, "spin": "both", "filling": 0.0, "largest_shares": {"H321": 0.16, "Ga117": 0.14, "Ga121": 0.14, "N77": 0.11}}]}, "end": {"iao_charges": {"H321": 0.29, "Ga125": 0.68, "Ga121": 0.7, "Ga117": 0.7, "Ga81": 0.71, "N77": -0.83}, "localised orbitals over the valence edge of GaN": [{"eV": -0.48, "spin": "both", "filling": 1.0, "largest_shares": {"Ga121": 0.1, "Ga81": 0.1, "Ga117": 0.09, "Ga125": 0.08}}, {"eV": 3.15, "spin": "both", "filling": 0.0, "largest_shares": {"Ga125": 0.21, "Ga81": 0.18, "N141": 0.06, "N69": 0.05}}]}}, "ends_in_HSE06": {"start": [{"atom": "H321", "bonds_angstrom": {}}, {"atom": "Ga125", "bonds_angstrom": {"N106": 1.893, "N104": 1.894, "N141": 1.897}, "bond_angles_degrees": [114.4, 114.5, 114.5]}, {"atom": "Ga121", "bonds_angstrom": {"N110": 1.894, "N101": 1.894, "N137": 1.897}, "bond_angles_degrees": [114.3, 114.4, 114.4]}, {"atom": "Ga117", "bonds_angstrom": {"N105": 1.892, "N112": 1.893, "N133": 1.896}, "bond_angles_degrees": [114.5, 114.6, 114.7]}, {"atom": "Ga81", "bonds_angstrom": {"N77": 1.872, "N73": 1.873, "N69": 1.873}, "bond_angles_degrees": [118.4, 118.4, 118.4]}, {"atom": "N77", "bonds_angstrom": {"Ga81": 1.872, "Ga88": 1.949, "Ga90": 1.95, "Ga61": 2.014}, "bond_angles_degrees": [97.9, 108.4, 108.4, 111.1, 114.9, 115.0]}], "end": [{"atom": "H321", "bonds_angstrom": {"N77": 1.026}}, {"atom": "Ga125", "bonds_angstrom": {"N141": 1.895, "N104": 1.944, "N106": 1.944}, "bond_angles_degrees": [109.2, 112.9, 113.0]}, {"atom": "Ga121", "bonds_angstrom": {"N101": 1.925, "N110": 1.928, "N137": 1.929}, "bond_angles_degrees": [110.3, 110.7, 110.9]}, {"atom": "Ga117", "bonds_angstrom": {"N105": 1.925, "N112": 1.927, "N133": 1.928}, "bond_angles_degrees": [110.5, 110.8, 111.2]}, {"atom": "Ga81", "bonds_angstrom": {"N69": 1.896, "N73": 1.897, "N77": 1.98}, "bond_angles_degrees": [110.1, 110.1, 115.4]}, {"atom": "N77", "bonds_angstrom": {"H321": 1.026, "Ga81": 1.98, "Ga61": 2.238}, "bond_angles_degrees": [88.1, 105.0, 166.8]}]}, "near_atoms_in_HSE06_angstrom": {"start": {"H321": [1.03, -0.61, 1.31], "N77": [-0.57, 0.33, -1.48], "Ga81": [1.04, -0.6, -1.24], "Ga125": [-0.7, 0.4, 1.83], "Ga88": [-0.55, 2.17, -0.85], "Ga90": [-2.16, -0.61, -0.85], "N104": [-0.54, 2.15, 1.11], "N106": [-2.13, -0.61, 1.11], "N69": [2.65, 0.33, -1.48], "N73": [1.04, -2.46, -1.48], "Ga117": [2.79, 0.41, 1.83], "Ga121": [1.04, -2.61, 1.83], "Ga61": [-0.59, 0.34, -3.49], "N112": [2.62, 2.15, 1.11], "N110": [-0.55, -3.35, 1.11], "N141": [-0.55, 0.32, 3.72], "N70": [-3.73, 0.32, -1.47], "N76": [-2.14, 3.07, -1.47], "N33": [1.04, -0.6, -4.02], "N101": [2.63, -3.35, 1.11], "Ga85": [2.65, -3.37, -0.85], "Ga89": [4.24, -0.61, -0.85], "Ga53": [2.67, 0.34, -3.49], "Ga57": [1.04, -2.48, -3.49], "Ga145": [1.04, -0.6, 4.37], "N133": [2.63, 0.32, 3.72], "N137": [1.04, -2.44, 3.72]}, "top, those over 0.1 Å from the start": {"H321": [0.0, 0.0, 0.0], "N77": [-0.52, 0.3, -1.34], "Ga81": [1.17, -0.68, -1.12], "Ga125": [-0.62, 0.35, 1.78]}, "end, those over 0.1 Å from the start": {"H321": [-0.71, 0.4, -0.32], "N77": [-0.52, 0.3, -1.33], "Ga81": [1.14, -0.66, -0.86], "Ga125": [-0.59, 0.34, 1.84], "Ga88": [-0.53, 2.32, -0.86], "Ga90": [-2.28, -0.71, -0.86], "Ga117": [2.67, 0.33, 1.78], "Ga121": [1.05, -2.47, 1.77]}}, "other_routes_in_r²SCAN": ["It came to the given one's energies again.", "Its top lies 0.06 eV over the given one's."], "run_times": ["r²SCAN relaxation in our DFT code (320 atoms): 90 s on 16 vCPUs (AMD EPYC).", "r²SCAN single point with a search for lower states in our DFT code, 4 runs (320 atoms): 117 to 282 s each on 32 vCPUs (AMD EPYC).", "sketches of the reaction's routes from a model of springs: 4 s on 2 vCPUs (AMD EPYC).", "searches for saddles and their ends with a learned potential, and not DFT (320 atoms): 83 s on one shared H100.", "r²SCAN single point in our DFT code, 4 runs (320 atoms): 123 to 245 s each on 16 vCPUs (AMD EPYC, Intel Xeon).", "r²SCAN relaxation of a reaction's end in our DFT code, 8 runs (320 atoms): 73 to 242 s each on 16 vCPUs (AMD EPYC, Intel Xeon).", "r²SCAN elastic band in our DFT code, 3 runs (320 atoms): 474 to 1,015 s each on 32 vCPUs (AMD EPYC, Intel Xeon).", "HSE06 relaxation in our DFT code (320 atoms): 226 s on 32 vCPUs (AMD EPYC).", "HSE06 single point with a search for lower states in our DFT code (320 atoms): 52 s on one H200.", "HSE06 relaxation of a reaction's end in our DFT code, 2 runs (320 atoms): 272 to 274 s each on 32 vCPUs (AMD EPYC, Intel Xeon).", "HSE06 elastic band in our DFT code (320 atoms): 141 s on one H100.", "HSE06 single point with a search for lower states in our DFT code, 3 runs (320 atoms): 53 to 60 s each on one H100.", "HISS single point with a search for lower states in our DFT code, 3 runs (320 atoms): 66 to 84 s each on one H100.", "HISS single point with a search for lower states in our DFT code (320 atoms): 78 s on one H200.", "r²SCAN displacements of hydrogen in our DFT code, 3 runs (320 atoms): 454 to 526 s each on 16 vCPUs (Intel Xeon, Intel Xeon 6975P-C)."]}